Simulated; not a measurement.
{"material": "amorphous Zn₃₉In₃₇Hf₂₄ oxide", "family": "amorphous oxide semiconductors", "design": {"base": "In", "second": "Zn", "second_percent": 39, "third": "Hf", "third_percent": 24, "fourth": null, "fourth_percent": 0}, "nominal_atomic_percent": {"Hf": 9.9, "In": 15.26, "O": 58.76, "Zn": 16.08}, "method": "One cell of this glass, which learned potentials quenched from the melt and DFT then relaxed. One cell's values scatter about the glass's. Springs kept the hot anions from pairing. So fast a quench leaves more disorder than a real glass has, and the composition may really crystallise or unmix. VASP then calculated the cells in r²SCAN+rVV10 at one k-point, without spin. A cell counts as relaxed if no force is over 0.15 eV/Å. A learned potential proposes how the ions follow a strain or a field, and directions in which it slides are pinned. That can leave one cell's modulus a fifth too high. The moduli are Voigt's averages, an upper bound. Neighbours are counted within 1.32 times the cation's usual distance to its three nearest anions, and their means are over the cations. The mean bond length averages each kind of bond's median. The formation energy is from the elements' crystals and molecules, whose runs had their own cutoff and k-meshes, with no correction. The electrons' responses are plain r²SCAN's. The spectrum is of independent electrons on a finer mesh, with the empty bands raised by HSE06's shift. Tauc's line is fitted where α is 30,000 to 200,000 per cm, and no gap is given where it ends well below the cells' lowest transitions. The index is at 633 nm, from ε∞ in a finite field, with that spectrum's dispersion.", "check_against_measurements": {"summary": "Against measurements on dense films and bulk glasses of oxides and oxynitrides, this method's mean error, and its root-mean-square error in a change, were: density 1% low and 5% (45 cases); Young's modulus 18% low and 21% (29 cases); index 1% high and 3% (34 cases); dielectric constant κ 3% low and 37% (76 cases); Tauc gap 13% low and 23% (31 cases, and 1 with no value). Over amorphous materials of all sorts, they were 1% high and 2% for 50 bond lengths, and 1% high and 13% for 53 coordination numbers. No formation energy or thermal conductivity was compared.", "properties": {"density": {"bar": "met", "least_change_taken_as_resolved": "12%"}, "Young's modulus": {"bar": "missed, with an error in a change of 21% (23% among films), against a bar of 11% and 64% for predicting no change", "least_change_taken_as_resolved": "26%"}, "refractive index": {"bar": "missed, with an error in a change of 4.1% among films, against a bar of 3.5% and 19% for predicting no change", "least_change_taken_as_resolved": "7%"}, "dielectric constant κ": {"bar": "missed, with an error in a change of 37% (45% among films), against a bar of 15% and 90% for predicting no change", "least_change_taken_as_resolved": "57%"}, "mean bond length": {"bar": "missed, with an error in a change of 2.7% among films, against a bar of 2% and 22% for predicting no change", "least_change_taken_as_resolved": "4%"}, "mean coordination number": {"bar": "missed, with an error in a change of 13% (15% among films), against a bar of 10% and 69% for predicting no change", "least_change_taken_as_resolved": "17%"}}}, "atoms_in_the_cell": {"Hf": 10, "In": 16, "O": 60, "Zn": 16}, "density_g_per_cm3": 7.115, "youngs_modulus_gpa": 109.179, "mean_coordination": 5.119, "mean_bond_length_angstrom": 2.083, "formation_energy_ev_per_atom": -2.271, "bulk_modulus_gpa": 105.835, "shear_modulus_gpa": 41.104, "failures": [], "structure_from_the_learned_potential": {"cubic_cell_side_angstrom": 10.98, "positions_angstrom": {"Hf": [[0.33, 5.927, 7.508], [0.66, 8.243, 2.489], [3.406, 9.395, 0.138], [3.739, 2.913, 0.782], [9.432, 2.958, 0.155], [5.794, 7.094, 6.847], [8.477, 1.354, 8.258], [2.696, 2.956, 3.929], [7.53, 2.789, 3.531], [10.504, 2.964, 5.149]], "In": [[3.434, 8.775, 4.03], [0.455, 9.91, 7.458], [5.023, 0.726, 2.925], [1.596, 0.443, 2.116], [0.641, 6.592, 10.612], [6.378, 10.286, 5.404], [7.087, 5.047, 1.362], [3.616, 5.899, 9.709], [6.426, 3.947, 9.143], [2.835, 7.978, 7.135], [8.002, 5.307, 6.126], [2.808, 0.689, 5.999], [6.33, 1.1, 0.095], [9.116, 8.044, 4.928], [8.955, 0.077, 2.505], [10.358, 10.332, 10.822]], "O": [[10.356, 2.621, 9.313], [5.342, 9.724, 3.608], [9.855, 1.657, 6.695], [6.724, 10.917, 9.412], [10.974, 10.212, 2.675], [2.558, 2.458, 10.193], [0.167, 3.995, 6.819], [9.843, 7.607, 3.076], [0.968, 7.949, 8.041], [7.726, 0.165, 6.862], [8.152, 8.277, 9.433], [1.527, 10.672, 0.046], [1.219, 1.893, 5.039], [10.92, 4.379, 0.38], [6.319, 1.51, 4.599], [8.568, 3.553, 1.908], [4.276, 0.701, 0.853], [7.883, 4.809, 10.459], [4.413, 7.28, 8.355], [2.259, 5.895, 6.561], [1.86, 2.567, 2.021], [5.618, 3.102, 0.022], [6.413, 9.006, 7.152], [6.427, 4.475, 3.205], [9.761, 9.413, 6.368], [5.445, 5.263, 5.896], [10.062, 1.215, 0.924], [9.857, 10.69, 8.835], [2.141, 9.68, 6.056], [7.138, 5.784, 7.953], [4.479, 4.385, 8.586], [4.462, 7.127, 2.942], [3.714, 2.785, 5.804], [1.587, 7.685, 4.169], [7.242, 7.091, 1.489], [1.227, 6.352, 1.734], [2.7, 7.585, 10.713], [8.468, 9.848, 0.854], [5.325, 9.062, 0.528], [4.355, 2.74, 2.737], [10.709, 8.271, 0.494], [7.03, 1.176, 2.097], [4.339, 7.916, 5.69], [9.902, 6.38, 6.13], [7.936, 2.113, 10.09], [7.304, 7.132, 5.351], [8.57, 3.777, 5.0], [3.062, 0.613, 3.786], [1.561, 0.766, 7.788], [7.001, 2.699, 7.58], [9.321, 1.619, 3.951], [0.638, 4.255, 3.983], [1.655, 5.323, 9.211], [3.159, 4.917, 3.755], [3.632, 10.14, 9.251], [2.554, 9.328, 2.112], [10.189, 6.067, 9.132], [4.812, 0.301, 6.592], [8.192, 9.938, 4.213], [3.643, 4.913, 0.602]], "Zn": [[9.193, 0.185, 5.49], [6.974, 9.203, 10.543], [2.458, 0.698, 9.531], [0.439, 2.297, 7.755], [1.703, 5.85, 4.679], [8.31, 9.352, 7.864], [5.047, 5.561, 4.044], [8.35, 6.42, 9.413], [3.146, 6.129, 1.992], [5.592, 2.159, 6.327], [5.87, 8.238, 2.23], [3.798, 4.547, 6.767], [5.276, 10.304, 8.241], [1.084, 3.61, 9.955], [0.582, 4.458, 2.12], [8.891, 7.98, 1.365]]}}, "structure_relaxed_by_dft": {"cubic_cell_side_angstrom": 10.951, "positions_angstrom": {"Hf": [[0.342, 5.923, 7.484], [0.627, 8.214, 2.486], [3.372, 9.363, 0.143], [3.723, 2.904, 0.79], [9.398, 2.974, 0.141], [5.79, 7.081, 6.826], [8.486, 1.371, 8.221], [2.7, 2.958, 3.93], [7.507, 2.79, 3.522], [10.482, 2.954, 5.121]], "In": [[3.403, 8.767, 4.051], [0.452, 9.891, 7.439], [5.015, 0.708, 2.91], [1.556, 0.46, 2.112], [0.654, 6.576, 10.575], [6.368, 10.27, 5.399], [6.933, 4.944, 1.297], [3.634, 5.844, 9.693], [6.444, 3.953, 9.098], [2.866, 8.008, 7.208], [7.964, 5.269, 6.126], [2.802, 0.689, 5.975], [6.324, 1.126, 0.095], [9.086, 8.01, 4.915], [8.91, 0.067, 2.493], [10.306, 10.279, 10.787]], "O": [[10.298, 2.617, 9.252], [5.325, 9.69, 3.611], [9.859, 1.658, 6.661], [6.701, 10.898, 9.391], [10.925, 10.185, 2.684], [2.571, 2.453, 10.149], [0.192, 3.991, 6.788], [9.779, 7.562, 3.051], [0.974, 7.944, 8.066], [7.729, 0.177, 6.835], [8.158, 8.274, 9.431], [1.521, 10.645, 0.045], [1.214, 1.859, 4.995], [10.893, 4.37, 0.363], [6.304, 1.5, 4.586], [8.508, 3.523, 1.881], [4.274, 0.736, 0.807], [7.906, 4.78, 10.423], [4.443, 7.231, 8.379], [2.268, 5.916, 6.567], [1.866, 2.584, 1.995], [5.657, 3.186, 0.106], [6.411, 8.984, 7.145], [6.408, 4.469, 3.223], [9.749, 9.383, 6.343], [5.434, 5.231, 5.912], [10.023, 1.207, 0.902], [9.825, 10.672, 8.8], [2.145, 9.65, 6.041], [7.121, 5.786, 7.955], [4.474, 4.296, 8.582], [4.439, 7.127, 2.97], [3.691, 2.783, 5.792], [1.551, 7.673, 4.165], [7.157, 7.006, 1.411], [1.214, 6.332, 1.729], [2.704, 7.541, 10.693], [8.424, 9.794, 0.863], [5.293, 9.069, 0.548], [4.354, 2.728, 2.736], [10.673, 8.245, 0.492], [7.007, 1.166, 2.088], [4.32, 7.907, 5.706], [9.862, 6.361, 6.122], [7.895, 2.133, 10.034], [7.269, 7.097, 5.324], [8.57, 3.78, 4.965], [3.056, 0.606, 3.758], [1.567, 0.765, 7.759], [7.036, 2.739, 7.509], [9.303, 1.613, 3.924], [0.661, 4.236, 3.976], [1.671, 5.295, 9.173], [3.154, 4.912, 3.746], [3.576, 10.042, 9.181], [2.526, 9.295, 2.101], [10.177, 6.05, 9.109], [4.798, 0.316, 6.585], [8.165, 9.899, 4.201], [3.67, 4.914, 0.624]], "Zn": [[9.193, 0.18, 5.453], [6.934, 9.176, 10.518], [2.464, 0.685, 9.497], [0.47, 2.306, 7.722], [1.701, 5.844, 4.685], [8.3, 9.34, 7.851], [5.036, 5.564, 4.058], [8.34, 6.418, 9.419], [3.136, 6.142, 1.997], [5.584, 2.181, 6.307], [5.858, 8.202, 2.233], [3.768, 4.536, 6.774], [5.26, 10.285, 8.231], [1.08, 3.588, 9.905], [0.588, 4.447, 2.111], [8.823, 7.899, 1.338]]}}, "run_times": ["melt and quench on the learned potential PET-MAD-S 1.6 (with VASP's single points, to correct its pressure), 6 runs (97 to 104 atoms): 3,866 to 5,641 s each on 16 vCPUs (AMD EPYC, Intel Xeon).", "r²SCAN+rVV10 relaxation in VASP, 6 runs (97 to 104 atoms): 1,414 to 20,441 s each on 16 vCPUs (AMD EPYC, Intel Xeon).", "r²SCAN response to a field in VASP, 4 runs (97 to 104 atoms): 1,403 to 2,398 s each on 16 vCPUs (AMD EPYC, Intel Xeon).", "r²SCAN+rVV10 force constants in VASP, 4 runs (97 to 104 atoms): 2,008 to 2,559 s each on 16 vCPUs (AMD EPYC, Intel Xeon).", "r²SCAN+rVV10 elastic constants in VASP, 6 runs (97 to 104 atoms): 2,818 to 4,601 s each on 16 vCPUs (AMD EPYC, Intel Xeon).", "HSE06 levels in VASP, 4 runs (97 to 104 atoms): 348 to 501 s each on 16 vCPUs (AMD EPYC, Intel Xeon).", "r²SCAN optical spectrum in VASP, 4 runs (97 to 104 atoms): 1,339 to 1,953 s each on 16 vCPUs (AMD EPYC, Intel Xeon)."]}